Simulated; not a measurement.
{"formula": "Li2FeSi4O10", "space_group": "P-1", "property": "magnetic ordering temperature, exchange couplings and magnons", "method": {"name": "r²SCAN+U (U = 2.5 eV on Fe) fit to collinear orders' energies, with a classical Monte Carlo", "program": "The DFT code and UppASD 6.0.2", "known_error": "On oxides and fluorides with a U it was mostly too low, and came within a quarter of the measured ordering temperature for 7 of 9 in our first test but only 1 of 11 in a second, where it gave 0.1 to 2 times the measured one, and it was far too high for a ferromagnetic iodide."}, "notes": ["These values belong to the calculated collinear order, which may well not be the real one, and another order would have others.", "The couplings are from the energies of collinear orders, with the relaxed crystal held. 17 runs were made, in cells of up to 68 atoms. The k-meshes have 12 to 24 points.", "The model leaves out anisotropy, which can hold a collinear order against a small gain.", "The Curie–Weiss temperature is much rougher than an ordering temperature, and can have the wrong sign where couplings compete.", "A coupling's neighbours are the number of such pairs that an atom of its first site has, on average.", "With the same couplings, quantum spins S would have mean-field and Curie–Weiss temperatures (S + 1)/S times as large as these classical ones.", "With a U the couplings and magnons may still be too strong. Classical spins order too low, which can hide that in the temperature.", "The remaining notes are on the crystal's structure and ground state.", "In our tests on oxides, the gap in r²SCAN with a U missed measured ones by 0.5 eV on average, and was about as often too wide as too narrow.", "r²SCAN+U can choose the wrong magnetic order, or give one to a crystal that really has none."], "caution": "Some of these results are doubtful; see the notes after them.", "structure": {"cell": {"a": 6.803, "b": 7.574, "c": 9.491, "alpha": 69, "beta": 78.88, "gamma": 63.83}, "sites": [["Li", "2i", 0.1053, 0.2036, 0.4034], ["Li", "2i", 0.3369, 0.3026, 0.9631], ["Fe", "2i", 0.4182, 0.7997, 0.574], ["Si", "2i", 0.0923, 0.7688, 0.8557], ["Si", "2i", 0.2233, 0.5633, 0.1814], ["Si", "2i", 0.2232, 0.1344, 0.7376], ["Si", "2i", 0.3309, 0.901, 0.2212], ["O", "2i", 0.0169, 0.3516, 0.737], ["O", "2i", 0.1786, 0.1346, 0.1128], ["O", "2i", 0.1665, 0.6998, 0.7089], ["O", "2i", 0.1578, 0.9504, 0.8541], ["O", "2i", 0.1935, 0.5724, 0.0088], ["O", "2i", 0.2545, 0.885, 0.3916], ["O", "2i", 0.2983, 0.1122, 0.5733], ["O", "2i", 0.3389, 0.7215, 0.159], ["O", "2i", 0.3607, 0.3306, 0.2718], ["O", "2i", 0.4157, 0.1266, 0.8237]], "relaxed_in": "r²SCAN+U (U = 2.5 eV on Fe)", "starting_structure": "a calculated one from the Materials Project"}, "values": {"curie_temperature_K": null, "mean_field_temperature_K": null, "curie_weiss_temperature_K": 6.8, "model_keeps_the_order": false, "magnon_bandwidth_meV": null, "mean_spins_with_what_they_induce_μB": {"Fe": 4.0}, "chief_couplings": [{"pair": "Fe–Fe", "distance_Å": 3.43, "neighbours": 1, "J_meV": 1.93}, {"pair": "Fe–Fe", "distance_Å": 4.83, "neighbours": 1, "J_meV": -0.1}, {"pair": "Fe–Fe", "distance_Å": 5.32, "neighbours": 1, "J_meV": 0.01}, {"pair": "Fe–Fe", "distance_Å": 6.8, "neighbours": 2, "J_meV": -0.04}, {"pair": "Fe–Fe", "distance_Å": 7.34, "neighbours": 1, "J_meV": -0.01}, {"pair": "Fe–Fe", "distance_Å": 7.74, "neighbours": 1, "J_meV": 0.0}]}, "ground_state": {"method": "r²SCAN+U", "program": "dft", "energy_above_hull_meV_per_atom": 52, "magnetic_order": "ferromagnetic", "kind_of_order_is_decided_in_this_method": false}, "notes_on_the_results": {"notes": ["They are fitted to E = −Σ J e·e over pairs of unit vectors, so a positive J favours parallel spins. There are 6 couplings, out to 7.7 Å, which take in those of longer bonds. The fit misses the energies by 0.00 meV per spin, where those energies span 2.1 meV per spin. One of the orders lies 0.17 meV per spin below the calculated order.", "All of one atom's couplings add up to: Fe +1.75 meV.", "Cooled in UppASD, the model ends in another collinear order, 0.17 meV per spin below this order. That gain is 16.4% of the cooled state's energy. In that state the Fe–Fe pairs at 4.83 Å that are parallel in this order have a mean cosine of −1.00, and the Fe–Fe pairs at 6.80 Å that are parallel in this order have a mean cosine of −1.00.", "In a classical Monte Carlo (UppASD) the cooled state orders at 0.66 K, against 8.1 K in mean field. Since that state isn't the collinear order that was calculated, neither of its temperatures is given as a value.", "The remaining notes are on the crystal's structure and ground state.", "The magnetic order is undecided, since the lowest states are too close to rank with confidence.", "The gap depends on the order: in r²SCAN+U and on the same k-points, another state, with opposed spins and no net moment, has a gap that is 0.07 eV wider."]}, "run_times": {"this_property": ["r²SCAN+U single point, 17 runs (spin-polarised): from 14 s (34 atoms, 24 k-points) to 80 s (68 atoms, 18 k-points) on 16 vCPUs (Intel Xeon), summing to 8.4 min.", "UppASD, classical Heisenberg Monte Carlo temperature scan with the model's ground state (2 spins and 7 couplings per cell, supercells of some thousands of spins): 27 s on 16 vCPUs (AMD EPYC).", "Together these used 2.4 vCPU-hours."]}}